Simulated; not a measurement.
{"formula": "SrGa2As2", "space_group": "P2/m", "property": "surface energy and band edges", "of": {"face": "(1 0 1)", "termination": "Sr, with Ga at 0.17 Å beneath it as cut"}, "method": {"name": "r²SCAN on a slab, with HSE06 for the band edges that are marked so", "program": "dft", "known_error": "In our tests on ten faces, ionisation energies were on average 0.4 eV off in HSE06 and 0.8 in r²SCAN, and up to 1.1 and 1.7 too low (MgO), and seven faces' affinities 0.3 and 0.4 eV off on average, and up to 0.9 and 1.2; the surface energy is untested."}, "notes": ["The band edges are the crystal's own, and leave out the face's states in the gap.", "The cut breaks 8.9 Sr–As (3.17 to 3.24 Å), 3.0 Ga–As (2.51 Å) and 3.0 Ga–Ga (2.45 to 2.48 Å) bonds per nm², for the two new faces together.", "The slab is bare and stoichiometric. A learned potential (PET-OMat) chose its cut and starting positions, from which r²SCAN relaxed it, with its middle held. A reconstruction may have been missed."], "caution": "Some of these results are doubtful; see the notes after them.", "values": {"surface_energy_J_per_m2": 0.85, "ionisation_energy_eV": 2.89, "electron_affinity_eV": 2.31, "ionisation_energy_hse06_eV": 3.02, "electron_affinity_hse06_eV": 2.19, "gap_at_face_eV": 0.49, "empty_surface_states_below_conduction_bottom_eV": 0.1, "tensile_surface_stress_averaged_over_directions_N_per_m": -0.2, "outer_atoms_move_out_from_slab_middle_A": {"Sr": -0.16}}, "structure": {"cell": {"a": 9.621, "b": 4.056, "c": 12.559, "beta": 95.84}, "sites": [["Sr", "1a", 0, 0, 0], ["Sr", "1g", 0.5, 0, 0.5], ["Sr", "2n", 0.2011, 0.5, 0.2758], ["Ga", "2m", 0.1077, 0, 0.5633], ["Ga", "2m", 0.4, 0, 0.0533], ["Ga", "2n", 0.196, 0.5, 0.8238], ["Ga", "2n", 0.3932, 0.5, 0.7198], ["As", "2m", 0.0522, 0, 0.7576], ["As", "2m", 0.4504, 0, 0.2536], ["As", "2n", 0.244, 0.5, 0.0236], ["As", "2n", 0.2594, 0.5, 0.5343]], "relaxed_in": "r²SCAN", "starting_structure": "a calculated one from the Materials Project", "slab": {"atoms": 60, "thickness_A": 21.7, "surface_cell": {"a": 4.06, "b": 16.58, "gamma": 90.0}}}, "ground_state": {"method": "r²SCAN", "program": "dft", "energy_above_hull_meV_per_atom": 0, "magnetic_order": "none"}, "notes_on_the_results": {"notes": ["Relaxing forms new Ga–As bonds of 2.43 Å in place of severed ones.", "It moves Sr atoms by up to 1.9 Å, so the values are of a face that has rearranged, and may no longer end as it was cut.", "The remaining notes are on the crystal's structure and ground state.", "At its size, the gap in r²SCAN is typically 20 to 40% too narrow, by our tests, and can be under half the real one."]}, "run_times": {"this_property": ["The learned potential PET-OMat, first guess at the structure, which DFT may not use (20 atoms): 8 s on 4 vCPUs (AMD EPYC).", "The learned potential PET-OMat, screening and relaxations of candidate slabs, 3 runs (at most 128 atoms): from 74 s (1 face) to 12 min (14 faces) on 16 vCPUs (AMD EPYC), summing to 16 min.", "r²SCAN single point, 10 runs: from 16 s (20 atoms, 70 k-points) to 2.7 min (120 atoms, 9 k-points, cell with vacuum) on 16 vCPUs (AMD EPYC), summing to 8.3 min.", "r²SCAN single point, 7 runs: from 20 s (20 atoms, 21 k-points, cell with vacuum) to 52 s (40 atoms, 4 k-points, cell with vacuum) on 4 vCPUs, summing to 4.0 min.", "r²SCAN relaxation in a fixed cell, 2 runs (20 atoms, 18 k-points, cell with vacuum, 5 steps): 52 to 77 s each on 4 vCPUs (Intel Xeon 6975P-C).", "r²SCAN relaxation in a fixed cell, 5 runs (cell with vacuum): from 53 s (40 atoms, 18 k-points, 6 steps) to 2.2 min (120 atoms, 4 k-points, 5 steps) on 16 vCPUs (AMD EPYC), summing to 6.9 min.", "r²SCAN relaxation in a fixed cell (80 atoms, 4 k-points, cell with vacuum, 5 steps): 6 s on one H100 GPU.", "r²SCAN single point with band energies, 4 runs (cell with vacuum): from 71 s (40 atoms, 21 k-points, bands at 21 k-points) to 3.7 min (120 atoms, 9 k-points, bands at 14 k-points) on 16 vCPUs (AMD EPYC), summing to 8.2 min.", "r²SCAN single point with band energies, 2 runs (20 atoms, bands at 1 k-point): 25 s (36 k-points) and 25 s (48 k-points) on 4 vCPUs (AMD EPYC).", "HSE06 single point with band energies (20 atoms, 36 k-points, bands at 2 k-points): 36 s on 32 vCPUs (AMD EPYC).", "HSE06 single point, 4 runs (cell with vacuum): from 47 s (20 atoms, 8 k-points) to 7.9 min (80 atoms, 4 k-points) on 16 vCPUs (AMD EPYC), summing to 12 min.", "Together these used 15 vCPU-hours and 6 s of an H100.", "These runs were for 4 cuts of its faces together."]}}